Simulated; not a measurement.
{"formula": "Ca2MgPt3", "space_group": "R-3m", "property": "Bader charges", "method": {"name": "r²SCAN, with Bader's analysis of the density", "program": "our DFT code", "known_error": "In our tests on over 100 crystals, our DFT code's and VASP's mean charges of an element differed by 0.01 e in the median, and by about 0.3 e at most, in perchlorates, where our DFT code's match a calculation with all the electrons."}, "notes": ["A Bader charge is not an oxidation state: in a salt it's usually smaller, and in an alloy it also counts how the atoms share the space.", "Our own script averages the atoms' charges, and gives any maximum of the density on a bond between two like atoms of a non-metal or metalloid to those atoms.", "Electrons between the atoms, as in an electride, count as an atom's unless the density has a maximum there.", "The values leave out spin–orbit coupling."], "structure": {"cell": {"a": 5.635, "c": 12.504}, "sites": [["Ca", "6c", 0, 0, 0.3756], ["Mg", "3a", 0, 0, 0], ["Pt", "9d", 0.5, 0, 0.5]], "relaxed_in": "r²SCAN", "starting_structure": "a calculated one from the Alexandria database"}, "values": {"mean_charges_e": {"Ca": 1.36, "Mg": 1.54, "Pt": -1.42}, "mean_basin_volumes_Å3": {"Ca": 13.3, "Mg": 5.8, "Pt": 27.4}}, "ground_state": {"method": "r²SCAN", "program": "our DFT code", "energy_above_hull_meV_per_atom": 0, "magnetic_order": "none"}, "run_times": {"this_property": ["Our DFT code, r²SCAN single point with Bader charges (6 atoms, 784 k-points): 14 s on 4 vCPUs (AMD EPYC)."]}}